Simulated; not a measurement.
{"material": "amorphous Al₇₄Si₂₁Sc₅ oxynitride with 14% N", "family": "amorphous high-κ oxides", "design": {"base": "Al", "second": "Sc", "second_percent": 5, "third": "Si", "third_percent": 21, "fourth": null, "fourth_percent": 0, "nitrogen": 14}, "nominal_atomic_percent": {"Al": 29.6, "N": 8.4, "O": 51.6, "Sc": 2.0, "Si": 8.4}, "method": "One cell of this glass, which learned potentials quenched from the melt and DFT then relaxed. One cell's values scatter about the glass's. Springs kept the hot anions from pairing. So fast a quench leaves more disorder than a real glass has, and the composition may really crystallise or unmix. VASP then calculated the cells in r²SCAN+rVV10 at one k-point, without spin. A cell counts as relaxed if no force is over 0.15 eV/Å. A learned potential proposes how the ions follow a strain or a field, and directions in which it slides are pinned. That can leave one cell's modulus a fifth too high. The moduli are Voigt's averages, an upper bound. Neighbours are counted within 1.32 times the cation's usual distance to its three nearest anions, and their means are over the cations. The mean bond length averages each kind of bond's median. The formation energy is from the elements' crystals and molecules, whose runs had their own cutoff and k-meshes, with no correction. The electrons' responses are plain r²SCAN's. The spectrum is of independent electrons on a finer mesh, with the empty bands raised by HSE06's shift. Tauc's line is fitted where α is 30,000 to 200,000 per cm, and no gap is given where it ends well below the cells' lowest transitions. The index is at 633 nm, from ε∞ in a finite field, with that spectrum's dispersion.", "check_against_measurements": {"summary": "Against measurements on dense films and bulk glasses of oxides and oxynitrides, this method's mean error, and its root-mean-square error in a change, were: density 1% low and 5% (45 cases); Young's modulus 18% low and 21% (29 cases); index 1% high and 3% (34 cases); dielectric constant κ 3% low and 37% (76 cases); Tauc gap 13% low and 23% (31 cases, and 1 with no value). Over amorphous materials of all sorts, they were 1% high and 2% for 50 bond lengths, and 1% high and 13% for 53 coordination numbers. No formation energy or thermal conductivity was compared.", "properties": {"density": {"bar": "met", "least_change_taken_as_resolved": "12%"}, "Young's modulus": {"bar": "missed, with an error in a change of 21% (23% among films), against a bar of 11% and 64% for predicting no change", "least_change_taken_as_resolved": "26%"}, "refractive index": {"bar": "missed, with an error in a change of 4.1% among films, against a bar of 3.5% and 19% for predicting no change", "least_change_taken_as_resolved": "7%"}, "dielectric constant κ": {"bar": "missed, with an error in a change of 37% (45% among films), against a bar of 15% and 90% for predicting no change", "least_change_taken_as_resolved": "57%"}, "Tauc gap": {"bar": "missed, with an error in a change of 23%, against a bar of 9% and 39% for predicting no change", "least_change_taken_as_resolved": "26%"}, "mean bond length": {"bar": "missed, with an error in a change of 2.7% among films, against a bar of 2% and 22% for predicting no change", "least_change_taken_as_resolved": "4%"}, "mean coordination number": {"bar": "missed, with an error in a change of 13% (15% among films), against a bar of 10% and 69% for predicting no change", "least_change_taken_as_resolved": "17%"}}}, "atoms_in_the_cell": {"Al": 28, "N": 8, "O": 49, "Sc": 2, "Si": 8}, "density_g_per_cm3": 3.016, "youngs_modulus_gpa": 155.044, "mean_coordination": 4.421, "mean_bond_length_angstrom": 1.816, "formation_energy_ev_per_atom": -2.903, "bulk_modulus_gpa": 116.809, "shear_modulus_gpa": 60.622, "failures": [], "structure_from_the_learned_potential": {"cubic_cell_side_angstrom": 10.267, "positions_angstrom": {"Al": [[7.309, 5.858, 3.463], [3.088, 2.832, 1.382], [4.393, 4.762, 7.477], [3.947, 8.567, 1.097], [3.167, 2.606, 5.708], [7.284, 0.076, 6.71], [1.975, 5.892, 8.199], [0.008, 5.36, 9.892], [8.234, 5.047, 5.819], [7.225, 5.967, 0.672], [6.538, 6.436, 8.062], [1.663, 4.728, 2.31], [0.838, 8.377, 10.091], [5.083, 7.414, 4.009], [2.15, 7.84, 2.947], [4.658, 1.491, 7.903], [8.4, 2.942, 4.598], [1.694, 10.233, 4.902], [3.734, 7.567, 6.5], [7.971, 7.864, 5.906], [8.396, 0.553, 1.081], [0.271, 3.257, 7.324], [1.562, 0.88, 7.741], [0.601, 8.372, 6.981], [8.332, 8.603, 9.108], [0.101, 6.812, 4.325], [5.56, 1.256, 0.812], [6.444, 3.545, 9.295]], "N": [[3.626, 3.842, 4.443], [3.322, 4.668, 1.46], [8.142, 9.67, 2.481], [1.67, 5.905, 3.777], [10.075, 1.486, 1.23], [0.153, 1.89, 8.663], [5.637, 0.732, 6.559], [8.221, 0.12, 9.592]], "O": [[3.216, 0.601, 7.979], [1.233, 6.628, 9.711], [2.079, 8.432, 1.239], [8.07, 2.861, 9.343], [7.367, 4.597, 2.094], [7.919, 9.551, 5.207], [6.799, 7.285, 4.631], [9.268, 3.641, 6.098], [3.445, 5.103, 9.006], [2.282, 2.064, 0.097], [7.476, 8.721, 7.453], [7.763, 7.022, 2.047], [10.204, 7.769, 2.88], [8.562, 5.163, 10.11], [4.196, 3.036, 7.097], [4.332, 7.077, 0.262], [5.512, 5.918, 3.076], [2.156, 7.519, 7.321], [3.899, 6.549, 5.043], [4.507, 8.769, 5.535], [4.638, 2.297, 1.912], [9.526, 3.052, 3.243], [9.822, 7.653, 5.782], [0.678, 0.849, 3.848], [0.56, 4.743, 8.259], [0.995, 10.015, 6.525], [9.425, 8.304, 0.536], [4.889, 6.63, 7.429], [6.16, 4.61, 7.94], [8.951, 5.776, 4.337], [1.576, 2.381, 6.502], [1.822, 8.573, 4.487], [4.873, 9.954, 0.708], [2.666, 5.13, 6.574], [7.587, 1.533, 4.229], [3.34, 0.859, 5.029], [7.839, 6.307, 6.887], [5.413, 2.105, 9.422], [3.948, 8.107, 2.83], [5.709, 10.153, 3.881], [7.192, 1.819, 1.338], [7.139, 7.205, 9.549], [7.099, 4.223, 4.707], [5.741, 4.893, 0.14], [1.206, 10.079, 9.61], [0.332, 4.597, 1.17], [8.356, 1.341, 7.145], [10.0, 8.268, 8.468], [1.756, 2.901, 2.619]], "Sc": [[5.19, 3.978, 3.067], [8.699, 3.47, 1.216]], "Si": [[0.882, 1.316, 10.166], [4.824, 0.071, 5.275], [4.129, 5.499, 0.239], [0.403, 1.977, 2.776], [2.902, 5.278, 4.882], [7.357, 0.009, 3.843], [8.88, 8.217, 2.066], [8.699, 1.457, 8.704]]}}, "structure_relaxed_by_dft": {"cubic_cell_side_angstrom": 10.268, "positions_angstrom": {"Al": [[7.309, 5.857, 3.466], [3.089, 2.829, 1.379], [4.392, 4.763, 7.473], [3.946, 8.565, 1.104], [3.166, 2.609, 5.705], [7.284, 0.07, 6.718], [1.977, 5.888, 8.202], [0.005, 5.368, 9.89], [8.229, 5.045, 5.829], [7.219, 5.973, 0.673], [6.533, 6.447, 8.064], [1.661, 4.727, 2.31], [0.842, 8.376, 10.085], [5.08, 7.419, 4.017], [2.134, 7.855, 2.946], [4.657, 1.494, 7.905], [8.403, 2.94, 4.6], [1.692, 10.236, 4.912], [3.738, 7.573, 6.504], [7.973, 7.865, 5.904], [8.393, 0.55, 1.076], [0.274, 3.26, 7.324], [1.561, 0.876, 7.75], [0.603, 8.37, 6.981], [8.343, 8.6, 9.11], [0.1, 6.805, 4.33], [5.56, 1.257, 0.807], [6.449, 3.547, 9.295]], "N": [[3.637, 3.848, 4.444], [3.321, 4.665, 1.46], [8.136, 9.659, 2.473], [1.666, 5.9, 3.784], [10.07, 1.484, 1.236], [0.158, 1.898, 8.664], [5.64, 0.741, 6.554], [8.227, 0.12, 9.586]], "O": [[3.218, 0.6, 7.974], [1.242, 6.627, 9.716], [2.077, 8.439, 1.235], [8.075, 2.86, 9.339], [7.361, 4.589, 2.102], [7.909, 9.552, 5.206], [6.798, 7.285, 4.634], [9.27, 3.643, 6.1], [3.448, 5.103, 9.005], [2.28, 2.065, 0.096], [7.485, 8.719, 7.455], [7.776, 7.007, 2.05], [10.213, 7.763, 2.88], [8.558, 5.165, 10.12], [4.19, 3.037, 7.103], [4.338, 7.074, 0.27], [5.513, 5.926, 3.074], [2.154, 7.514, 7.318], [3.905, 6.546, 5.051], [4.511, 8.768, 5.527], [4.64, 2.3, 1.905], [9.534, 3.068, 3.249], [9.821, 7.654, 5.783], [0.676, 0.853, 3.855], [0.554, 4.747, 8.259], [0.991, 10.015, 6.534], [9.43, 8.307, 0.532], [4.887, 6.638, 7.44], [6.159, 4.617, 7.943], [8.942, 5.78, 4.345], [1.576, 2.381, 6.5], [1.823, 8.577, 4.493], [4.874, 9.954, 0.718], [2.661, 5.127, 6.579], [7.6, 1.537, 4.194], [3.335, 0.86, 5.03], [7.838, 6.31, 6.894], [5.422, 2.103, 9.42], [3.94, 8.1, 2.834], [5.703, 10.165, 3.874], [7.191, 1.811, 1.332], [7.144, 7.209, 9.553], [7.099, 4.22, 4.716], [5.74, 4.884, 0.15], [1.197, 10.081, 9.601], [0.331, 4.601, 1.168], [8.373, 1.329, 7.134], [10.002, 8.258, 8.467], [1.758, 2.898, 2.61]], "Sc": [[5.19, 3.991, 3.043], [8.699, 3.478, 1.219]], "Si": [[0.876, 1.318, 10.168], [4.824, 0.075, 5.274], [4.129, 5.495, 0.239], [0.401, 1.98, 2.779], [2.901, 5.279, 4.886], [7.356, 0.008, 3.835], [8.886, 8.212, 2.063], [8.707, 1.456, 8.699]]}}, "run_times": ["melt and quench on the learned potential PET-MAD-S 1.6 (with VASP's single points, to correct its pressure), 6 runs (95 to 105 atoms): 3,509 to 6,999 s each on 4 vCPUs (AMD EPYC, Intel Xeon).", "r²SCAN+rVV10 relaxation in VASP, 6 runs (95 to 105 atoms): 156 to 307 s each on 16 vCPUs (AMD EPYC, Intel Xeon).", "r²SCAN response to a field in VASP, 4 runs (100 to 105 atoms): 523 to 1,271 s each on 16 vCPUs (AMD EPYC, Intel Xeon).", "r²SCAN+rVV10 force constants in VASP, 4 runs (100 to 105 atoms): 358 to 584 s each on 16 vCPUs (AMD EPYC, Intel Xeon).", "r²SCAN+rVV10 elastic constants in VASP, 6 runs (95 to 105 atoms): 557 to 1,010 s each on 16 vCPUs (AMD EPYC, Intel Xeon).", "HSE06 levels in VASP, 4 runs (100 to 105 atoms): 58 to 141 s each on 16 vCPUs (AMD EPYC, Intel Xeon).", "r²SCAN optical spectrum in VASP, 4 runs (100 to 105 atoms): 397 to 667 s each on 16 vCPUs (AMD EPYC)."]}